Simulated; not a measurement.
{"formula": "Cu2MnZr8(PO4)12", "space_group": "P-1", "property": "electric field gradients and quadrupole couplings", "method": {"name": "r²SCAN+U (U = 1.7 eV on Mn)", "program": "dft", "known_error": "In our tests on 74 crystals, none a known magnet or with a U, 83 quadrupole couplings lay typically 10% from the measured ones, but small ones can be far off, and in four salts with nearly degenerate d orbitals Fe's Mössbauer splittings were mostly 1.6 to 3 times too large."}, "notes": ["The gradients are for atoms at rest. Vzz is the tensor's principal value of largest size. A coupling is the size of eQVzz/h, for the isotope's tabulated quadrupole moment Q (Stone, IAEA, INDC(NDS)-0833, 2021). A site's number counts its element's sites in the structure's order.", "The gradients are those of the magnetic state, whose order, uneven filling of the orbitals or slight distortion can give a site a gradient or an asymmetry that the structure's symmetry forbids. Where it makes a site's atoms differ, the largest is given. An NQR line leaves out the hyperfine field of that order, which would split it.", "The remaining notes are on the crystal's structure and ground state.", "r²SCAN binds monovalent Cu in oxides too weakly against divalent Cu and the metal, by about 0.1 eV for each Cu atom in our test against measurement. So it makes Cu₂O unstable against CuO and Cu, though the real one is stable.", "In our tests on oxides of divalent Mn or Ni, the gap in r²SCAN with a U was mostly too narrow, by up to 1.8 eV.", "r²SCAN+U can choose the wrong magnetic order, or give one to a crystal that really has none."], "caution": "Some of these results are doubtful; see the notes after them.", "values": {"sites": {"Cu": {"Vzz_1e21_V_per_m2": -7.88, "asymmetry": 0.45, "Vzz_axis": "towards a neighbouring O", "isotope": "63Cu", "quadrupole_coupling_size_MHz": 41.9, "highest_NQR_line_MHz": 21.6}, "Mn": {"Vzz_1e21_V_per_m2": -3.39, "asymmetry": 0.08, "isotope": "55Mn", "quadrupole_coupling_size_MHz": 27.1, "highest_NQR_line_MHz": 8.11}, "Zr1": {"Vzz_1e21_V_per_m2": 2.43, "asymmetry": 0.75, "isotope": "91Zr", "quadrupole_coupling_size_MHz": 10.3, "highest_NQR_line_MHz": 2.85}, "Zr2": {"Vzz_1e21_V_per_m2": -3.38, "asymmetry": 0.84, "isotope": "91Zr", "quadrupole_coupling_size_MHz": 14.4, "highest_NQR_line_MHz": 3.9}, "Zr3": {"Vzz_1e21_V_per_m2": 4.78, "asymmetry": 0.4, "isotope": "91Zr", "quadrupole_coupling_size_MHz": 20.4, "highest_NQR_line_MHz": 5.93}, "Zr4": {"Vzz_1e21_V_per_m2": -4.48, "asymmetry": 0.99, "isotope": "91Zr", "quadrupole_coupling_size_MHz": 19.1, "highest_NQR_line_MHz": 5.05}, "P1": {"Vzz_1e21_V_per_m2": 1.55, "asymmetry": 0.43}, "P2": {"Vzz_1e21_V_per_m2": 1.31, "asymmetry": 0.83}, "P3": {"Vzz_1e21_V_per_m2": -1.36, "asymmetry": 0.3}, "P4": {"Vzz_1e21_V_per_m2": 2.23, "asymmetry": 0.64}, "P5": {"Vzz_1e21_V_per_m2": -1.54, "asymmetry": 0.59}, "P6": {"Vzz_1e21_V_per_m2": 2.49, "asymmetry": 0.38}, "O1": {"Vzz_1e21_V_per_m2": 9.42, "asymmetry": 0.07, "isotope": "17O", "quadrupole_coupling_size_MHz": 5.83, "highest_NQR_line_MHz": 1.75}, "O2": {"Vzz_1e21_V_per_m2": 9.06, "asymmetry": 0.1, "isotope": "17O", "quadrupole_coupling_size_MHz": 5.61, "highest_NQR_line_MHz": 1.68}, "O3": {"Vzz_1e21_V_per_m2": 9.47, "asymmetry": 0.53, "isotope": "17O", "quadrupole_coupling_size_MHz": 5.86, "highest_NQR_line_MHz": 1.67}, "O4": {"Vzz_1e21_V_per_m2": 8.83, "asymmetry": 0.09, "isotope": "17O", "quadrupole_coupling_size_MHz": 5.46, "highest_NQR_line_MHz": 1.64}, "O5": {"Vzz_1e21_V_per_m2": 9.42, "asymmetry": 0.51, "isotope": "17O", "quadrupole_coupling_size_MHz": 5.83, "highest_NQR_line_MHz": 1.67}, "O6": {"Vzz_1e21_V_per_m2": 8.97, "asymmetry": 0.08, "isotope": "17O", "quadrupole_coupling_size_MHz": 5.55, "highest_NQR_line_MHz": 1.66}, "O7": {"Vzz_1e21_V_per_m2": 9.37, "asymmetry": 0.07, "isotope": "17O", "quadrupole_coupling_size_MHz": 5.8, "highest_NQR_line_MHz": 1.74}, "O8": {"Vzz_1e21_V_per_m2": 9.16, "asymmetry": 0.05, "isotope": "17O", "quadrupole_coupling_size_MHz": 5.67, "highest_NQR_line_MHz": 1.7}, "O9": {"Vzz_1e21_V_per_m2": 9.47, "asymmetry": 0.03, "isotope": "17O", "quadrupole_coupling_size_MHz": 5.86, "highest_NQR_line_MHz": 1.76}, "O10": {"Vzz_1e21_V_per_m2": 9.16, "asymmetry": 0.23, "isotope": "17O", "quadrupole_coupling_size_MHz": 5.67, "highest_NQR_line_MHz": 1.68}, "O11": {"Vzz_1e21_V_per_m2": 9.02, "asymmetry": 0.15, "isotope": "17O", "quadrupole_coupling_size_MHz": 5.58, "highest_NQR_line_MHz": 1.67}, "O12": {"Vzz_1e21_V_per_m2": 9.14, "asymmetry": 0.07, "isotope": "17O", "quadrupole_coupling_size_MHz": 5.66, "highest_NQR_line_MHz": 1.7}, "O13": {"Vzz_1e21_V_per_m2": 9.38, "asymmetry": 0.5, "isotope": "17O", "quadrupole_coupling_size_MHz": 5.8, "highest_NQR_line_MHz": 1.67}, "O14": {"Vzz_1e21_V_per_m2": 9.13, "asymmetry": 0.05, "isotope": "17O", "quadrupole_coupling_size_MHz": 5.65, "highest_NQR_line_MHz": 1.69}, "O15": {"Vzz_1e21_V_per_m2": 9.29, "asymmetry": 0.09, "isotope": "17O", "quadrupole_coupling_size_MHz": 5.75, "highest_NQR_line_MHz": 1.72}, "O16": {"Vzz_1e21_V_per_m2": 9.34, "asymmetry": 0.04, "isotope": "17O", "quadrupole_coupling_size_MHz": 5.78, "highest_NQR_line_MHz": 1.73}, "O17": {"Vzz_1e21_V_per_m2": 9.36, "asymmetry": 0.1, "isotope": "17O", "quadrupole_coupling_size_MHz": 5.79, "highest_NQR_line_MHz": 1.73}, "O18": {"Vzz_1e21_V_per_m2": 9.33, "asymmetry": 0.01, "isotope": "17O", "quadrupole_coupling_size_MHz": 5.77, "highest_NQR_line_MHz": 1.73}, "O19": {"Vzz_1e21_V_per_m2": 8.98, "asymmetry": 0.08, "isotope": "17O", "quadrupole_coupling_size_MHz": 5.56, "highest_NQR_line_MHz": 1.66}, "O20": {"Vzz_1e21_V_per_m2": 8.97, "asymmetry": 0.82, "isotope": "17O", "quadrupole_coupling_size_MHz": 5.55, "highest_NQR_line_MHz": 1.51}, "O21": {"Vzz_1e21_V_per_m2": 9.1, "asymmetry": 0.12, "isotope": "17O", "quadrupole_coupling_size_MHz": 5.63, "highest_NQR_line_MHz": 1.68}, "O22": {"Vzz_1e21_V_per_m2": 8.89, "asymmetry": 0.88, "isotope": "17O", "quadrupole_coupling_size_MHz": 5.5, "highest_NQR_line_MHz": 1.48}, "O23": {"Vzz_1e21_V_per_m2": 9.14, "asymmetry": 0.07, "isotope": "17O", "quadrupole_coupling_size_MHz": 5.66, "highest_NQR_line_MHz": 1.7}, "O24": {"Vzz_1e21_V_per_m2": 9.29, "asymmetry": 0.01, "isotope": "17O", "quadrupole_coupling_size_MHz": 5.75, "highest_NQR_line_MHz": 1.73}}}, "structure": {"cell": {"a": 8.932, "b": 8.975, "c": 15.485, "alpha": 89.89, "beta": 106.75, "gamma": 120.16}, "sites": [["Cu", "2i", 0.44, 0.1653, 0.6652], ["Mn", "1a", 0, 0, 0], ["Zr", "2i", 0.1283, 0.8367, 0.4259], ["Zr", "2i", 0.1489, 0.3707, 0.93], ["Zr", "2i", 0.3618, 0.3968, 0.3176], ["Zr", "2i", 0.3616, 0.909, 0.8204], ["P", "2i", 0.0354, 0.5115, 0.267], ["P", "2i", 0.0338, 0.0234, 0.7751], ["P", "2i", 0.2436, 0.7763, 0.0178], ["P", "2i", 0.249, 0.2619, 0.516], ["P", "2i", 0.4515, 0.3569, 0.1226], ["P", "2i", 0.4605, 0.8716, 0.6212], ["O", "2i", -0.0064, 0.8738, 0.2995], ["O", "2i", 0.0006, 0.3954, 0.8136], ["O", "2i", 0.052, 0.1055, 0.8693], ["O", "2i", 0.0605, 0.6084, 0.3552], ["O", "2i", 0.0798, 0.7916, 0.0222], ["O", "2i", 0.0997, 0.2808, 0.5331], ["O", "2i", 0.1298, 0.1647, 0.2478], ["O", "2i", 0.129, 0.6749, 0.7527], ["O", "2i", 0.1852, 0.5831, 1.0002], ["O", "2i", 0.1898, 0.0709, 0.495], ["O", "2i", 0.2109, 0.5135, 0.275], ["O", "2i", 0.2118, 0.0275, 0.786], ["O", "2i", 0.2653, 0.273, 0.0426], ["O", "2i", 0.2847, 0.8006, 0.5403], ["O", "2i", 0.3011, 0.8654, 0.9396], ["O", "2i", 0.3077, 0.3582, 0.4397], ["O", "2i", 0.3722, 0.9856, 0.3984], ["O", "2i", 0.3936, 0.5025, 0.909], ["O", "2i", 0.3991, 0.8613, 0.1088], ["O", "2i", 0.4175, 0.3441, 0.6082], ["O", "2i", 0.4403, 0.4454, 0.2022], ["O", "2i", 0.4395, 0.9627, 0.7004], ["O", "2i", 0.4882, 0.2122, 0.1482], ["O", "2i", 0.4863, 0.7227, 0.6524]], "relaxed_in": "r²SCAN+U (U = 1.7 eV on Mn)", "starting_structure": "a calculated one from the Materials Project"}, "ground_state": {"method": "r²SCAN+U", "program": "dft", "energy_above_hull_meV_per_atom": 12, "magnetic_order": "ferromagnetic", "kind_of_order_is_decided_in_this_method": false}, "notes_on_the_results": {"notes": ["By Löwdin's projections, Cu's d orbitals hold 9.77 electrons, and dxy + dx²−y² − (dxz + dyz)/2 − dz² is +0.20, with z along the axis of Vzz. These counts move charge from anions to cations, so they compare only between sites with like neighbours, and to about 0.03 electron. A positive imbalance makes Vzz more positive, but uneven p orbitals, which aren't counted, often outweigh it.", "Where the asymmetry is near 1, Vzz's sign and axis say little.", "The remaining notes are on the crystal's structure and ground state.", "The magnetic order is undecided, since the lowest states are too close to rank with confidence. The spins lie 8.9 Å or more apart and hardly couple, so they would be paramagnetic at all but the lowest temperatures."]}, "run_times": {"this_property": ["r²SCAN+U single point with electric field gradients (71 atoms, 72 k-points, spin-polarised): 10 min on 16 vCPUs (Intel Xeon).", "r²SCAN+U single point (71 atoms, 72 k-points, spin-polarised): 3.7 min on 32 vCPUs (AMD EPYC).", "Together these used 4.8 vCPU-hours."]}}